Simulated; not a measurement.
{"formula": "Be2Ge2As3P", "space_group": "C2", "property": "band gap", "method": {"name": "HSE06, without phonons or spin–orbit coupling, but for the values that name the coupling", "program": "dft", "known_error": "In our tests on 150 semiconductors to which it gave 1 to 4 eV, HSE06 missed the measured gap by 0.3 eV on average, and was up to about 1 eV too narrow in ionic ones."}, "notes": ["HSE06's band edges were sought on its k-mesh, at points where the ground state's bands lie at or near their edges, and where its own levels pointed to a narrower gap. So a place that symmetry doesn't fix is usually taken from those bands, and is only rough.", "In our tests on 16 gaps under 4 eV, HSE06 with the coupling was 0.2 eV narrower than measured on average, and it can be 1 eV narrower in an ionic crystal.", "Coordinates of k are in the reciprocal axes of the conventional cell."], "values": {"band_gap_eV": 1.33, "gap_type": "indirect", "valence_top_at": "Γ", "conduction_bottom_at": "near k = (0.89, 0, 0)", "least_direct_gap_eV": 1.7, "least_direct_gap_at": "Γ", "band_gap_with_spin_orbit_eV": 1.25}, "structure": {"cell": {"a": 11.985, "b": 5.35, "c": 5.342, "beta": 116.46}, "sites": [["Be", "4c", 0.1216, 0, 0.863], ["Ge", "4c", 0.1236, 0.4865, 0.379], ["As", "2a", 0, 0.7696, 0], ["As", "4c", 0.2501, 0.2428, 0.2199], ["P", "2b", 0, 0.2192, 0.5]], "relaxed_in": "r²SCAN", "starting_structure": "a calculated one from the Open Quantum Materials Database"}, "ground_state": {"method": "r²SCAN", "program": "dft", "energy_above_hull_meV_per_atom": 3, "band_gap_eV": 0.93, "magnetic_order": "none"}, "notes_on_the_results": {"notes": ["The gap with spin–orbit coupling is HSE06's, less the 0.08 eV that the coupling takes from the gap in r²SCAN on this structure."]}, "run_times": {"this_property": ["HSE06 single point with band energies (8 atoms, 5×5×5 k-mesh, bands at 3 k-points): 2.5 min on 16 vCPUs (Intel Xeon).", "r²SCAN+SOC single point with band energies (8 atoms, 96 k-points, with a search for the band edges): 63 s on 16 vCPUs (AMD EPYC).", "Together these used 57 vCPU-minutes.", "Of these, the runs added for a study of the band edges with spin–orbit coupling used 17 vCPU-minutes."]}}